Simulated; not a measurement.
{"defect": "interstitial Ge", "place": "0.3 Å into the Si₀.₇₅Ge₀.₂₅ from interface 4, the lower (001) face of Si₀.₇₅Ge₀.₂₅ under SiO₂", "stack": "HfO₂/SiO₂ on Si₀.₇₅Ge₀.₂₅(001)", "series": ["interstitial Ge in a stack of HfO₂/SiO₂ on Si₀.₇₅Ge₀.₂₅(001), by its depth at interface 4, the lower (001) face of Si₀.₇₅Ge₀.₂₅ under SiO₂"], "model": "The clean cell has 289 atoms and is 10.9 × 10.9 Å in the plane. It repeats 16 Å of Si₀.₇₅Ge₀.₂₅, 6 Å of amorphous SiO₂, 10 Å of amorphous HfO₂ and 6 Å of amorphous SiO₂, with no vacuum. The cell is a periodic stack of 16 Å of Si₀.₇₅Ge₀.₂₅(001), at Si's r²SCAN lattice in the plane, and 10 Å of amorphous HfO₂, of about 9.5 g/cm³, with 6 Å of amorphous SiO₂ between them on each side. The alloy is ordered, and its outermost plane on each face is all Si. The channel's two faces have 24 Si–O and 4 Si–H bonds, and 2 Si–Si between their own atoms. The film has just enough oxygen to close every shell. The learned potentials NEP89 and PET-MAD melted the film and cooled it over about 160 ps, with restraints that kept the faces' chosen bonds, the layers and a small dipole, and kept it from crystallising. It was chosen from several such quenches for a clean gap and a weak field in the channel, in r²SCAN, as HfO₂/SiO₂ on Si(001), whose elements were then changed. r²SCAN made and undid 12 defects in it, to let it settle, and relaxed its atoms and its period. A real interface has many local structures, and this is only one model.", "method": "Plane-wave PAW DFT in our DFT code, with waves that fade out about a cutoff of 510 eV and end at 561, the one k-point (¼, ¼, ¼) and 0.01 eV of Gaussian smearing. The meta-GGA r²SCAN and the screened hybrid HSE06 each relaxed all the atoms, at a fixed lattice. The learned potential PET-MAD, which knows no charge, relaxed 107 starts near this site and proposed 32 forms. Rough neutral single points, and then the relaxed states' orbitals, suggested which charges could be stable with the Fermi level between about -1.6 and 2.5 eV on HSE06's scale below. No charge past ±4 was tried, nor past ±2 in a cell that differs from the clean one only by an O atom or an added H. r²SCAN relaxed the likeliest forms, and some that were built by rule, with the charge +2, +1, 0, −1 or −2. In each charge that it held, it also relaxed any new form among the lowest two that another learned potential found from those forms and 32 or more distortions. That search had two rounds, whose starts and forms are counted together, repeats included. The second had more and other distortions, and handed up to twice as many forms to r²SCAN. HSE06 relaxed the lowest of them and further starts, with the charge +2, +1, 0, −1 or −2. Each charge's lowest state was then solved again, in every functional, with a free spin and a search for lower electronic states. A charge counts only if it stays at the defect. Its periodic images are removed by this study's own solution of Komsa and Pasquarello's model, with a Gaussian charge and a fitted dipole between layers of calculated permittivity, lined up at the far atoms. As a check, HSE06 relaxed each state again in a cell of twice the area, without that search. A layer's band edges are calculated apart, in the same functional on a k-mesh, and lined up by the potential at its inner atoms. They are the bulk material's, and lack a thin layer's confinement, though a monolayer's are those of the lone sheet. A crystal's have r²SCAN's shift from spin–orbit coupling, which nothing else has, and a glass's lie in the tails of its bands. No energy has vibrations or temperature.", "known_errors": "Against 10 measured levels of dangling bonds at Si and SiC under SiO₂, HSE06 was 0.58 eV off on average (28% of the gap). That failed our check, as it did no better between like cases than predicting no change. On Si its +1/0 levels were on average 0.31 eV too low (28%), and its 0/−1 levels 0.13 eV too high (12%). On SiC those of a C adatom over a second-layer C, which may not be the measured centre, were 2.01 eV too high (62%). Against 46 measured levels of main-group defects in bulk crystals, placed in the middle of such stacks' channels, HSE06 gave a value for 43, and was 0.13 eV off on average (7% of the gap). That missed our marks, but beat predicting no change between like cases. Against 24 measured levels of transition metals placed likewise, HSE06 was 0.18 eV off on average (13% of the gap). That passed our check. Against 9 measured levels in insulators, which are less surely assigned, HSE06 gave a value for 7, and was 0.54 eV off on average (8% of the insulator's calculated gap), mostly too low. That missed our marks, but beat predicting no change between like cases. Against 36 measured valence offsets at insulators, HSE06 was 0.73 eV off on average (36% of their size), mostly too low. That missed our marks, but beat predicting no change between like cases. HSE06's isotropic hyperfine couplings were a median of 22% from 9 measured ones. That missed our marks, but beat predicting no change between like cases. This stack's HSE06 barrier for holes from amorphous HfO₂ into amorphous SiO₂, as a mean over its interfaces, is 0.54 eV (53%) under the median of 2 laboratories' measurements. A 4×4 k-mesh moved r²SCAN's formation energies of seven defects by up to 0.03 eV (about 1%) in a stack on Si that is 12 Å wide, and a Si vacancy's by 0.18 eV (about 5%) in one of 11 Å. The search for forms had one round unless the method says two, and it can miss a lower one, above all in a glass. After one round, a harder search put some charge over 0.1 eV lower in r²SCAN in 18 of 70 random defects, by 0.55 eV on average (19% of those formation energies) and up to 1.3. After two, a third round did so in 8 of 50 others, by 0.47 eV on average (23% of those formation energies) and up to 1.0. A state with fewer than two unpaired electrons had our DFT code's light search for lower electronic states, and its standard one lowered none of 180 such states. In 139 defects, VASP's r²SCAN levels on the same structures differed by 0.02 eV on average (0.8% of the first layer's HSE06 gap).", "notes": ["In HSE06's charge −1 one of the stack's own H atoms has left its bond (Si6–H116), which makes another defect. Its energy and levels include that reaction.", "In HSE06's charge 0 and −1 the added atom has pushed one of the stack's own over 2 Å away. The place given is the added atom's, and the trap may lie several Å from it.", "At a level outside the gap of Si₀.₇₅Ge₀.₂₅, one of the two charges would in time give its carrier to those bands. It stays at the defect here, since this thin cell's gap is wider or its own atoms hold it."], "conventions": "Edges, levels and orbitals count from each functional's own valence edge of Si₀.₇₅Ge₀.₂₅, where that layer comes nearest to the defect. A formation energy has the Fermi level there, and exchanges atoms with Ge. A solid element has its r²SCAN structure, a dense k-mesh, and no spin unless it's Cr, Mn, Fe, Co or Ni. Atoms keep their numbers in the clean stack. The near atoms' places count from the defect's centre, with z across the layers. Each is at its periodic image nearest that, so a bond may cross the cell's edge. An IAO charge is an atom's charge in our DFT code's intrinsic atomic orbitals. A distortion includes any shift of whole layers against each other, which so small a cell can exaggerate.", "band_edges_eV": {"HSE06": {"Si₀.₇₅Ge₀.₂₅": {"valence": 0.0, "conduction": 0.91}, "amorphous HfO₂": {"valence": -3.5, "conduction": 2.05}, "amorphous SiO₂": {"valence": -4.07, "conduction": 3.4}}, "HISS": {"Si₀.₇₅Ge₀.₂₅": {"valence": 0.0, "conduction": 1.17}, "amorphous HfO₂": {"valence": -3.94, "conduction": 2.42}, "amorphous SiO₂": {"valence": -4.61, "conduction": 3.93}}, "TASK": {"Si₀.₇₅Ge₀.₂₅": {"valence": 0.0, "conduction": 0.84}, "amorphous HfO₂": {"valence": -3.25, "conduction": 2.07}, "amorphous SiO₂": {"valence": -3.86, "conduction": 4.64}}, "r²SCAN": {"Si₀.₇₅Ge₀.₂₅": {"valence": 0.0, "conduction": 0.57}, "amorphous HfO₂": {"valence": -2.99, "conduction": 1.46}, "amorphous SiO₂": {"valence": -3.46, "conduction": 2.9}}, "G₀W₀ from HSE06, in the bulk crystal, on HSE06's scale, with no like correction to the defect's levels": {"known_error": "G₀W₀'s edges aren't shown to be better than the hybrids'. It has no vertex terms or vibrations, its gap of Si is 1.41 eV, or 26% over the 1.12 measured at room temperature, and a start from r²SCAN made seven crystals' gaps 6 to 15% narrower.", "Si₀.₇₅Ge₀.₂₅": {"valence": -0.55, "conduction": 0.63}}}, "lowest held charges as the Fermi level rises through the gap of Si₀.₇₅Ge₀.₂₅": {"HSE06": ["0"], "HISS": ["0"], "TASK": ["0"], "r²SCAN": ["0"]}, "charge_transition_levels": [{"charges": "+2/+1", "eV": {"HSE06": -0.04, "HISS": 0.0, "TASK": -0.29, "r²SCAN": -0.22}, "against Si₀.₇₅Ge₀.₂₅": {"under the valence edge": ["HSE06", "TASK", "r²SCAN"], "in the gap": ["HISS"]}, "in_HSE06": {"both_charges_can_be_the_lowest": false, "mass_weighted_distortion_angstrom_root_u": 6.6, "note": "The two charges differ in their bonds, so the distortion and any relaxation energy include that rebonding, which may have a barrier.", "from the edges of Si₀.₇₅Ge₀.₂₅, eV": {"over_valence": -0.04, "under_conduction": 0.95}, "from the edges of amorphous HfO₂, eV": {"over_valence": 3.47, "under_conduction": 2.09}, "from the edges of amorphous SiO₂, eV": {"over_valence": 4.04, "under_conduction": 3.44}, "at the fixed atoms of charge +2": {"vertical_level_eV": 0.14, "relaxation_energy_eV": 0.17}, "eV in a cell of twice the area": -0.01}}, {"charges": "+2/0", "eV": {"HSE06": -0.23, "HISS": -0.21, "TASK": -0.59, "r²SCAN": -0.46}, "against Si₀.₇₅Ge₀.₂₅": {"under the valence edge": ["HSE06", "HISS", "TASK", "r²SCAN"]}, "in_HSE06": {"both_charges_can_be_the_lowest": true, "mass_weighted_distortion_angstrom_root_u": 11.9, "note": "The two charges differ in their bonds, so the distortion and any relaxation energy include that rebonding, which may have a barrier.", "from the edges of Si₀.₇₅Ge₀.₂₅, eV": {"over_valence": -0.23, "under_conduction": 1.14}, "from the edges of amorphous HfO₂, eV": {"over_valence": 3.28, "under_conduction": 2.28}, "from the edges of amorphous SiO₂, eV": {"over_valence": 3.84, "under_conduction": 3.63}, "eV in a cell of twice the area": -0.22}}, {"charges": "+1/0", "eV": {"HSE06": -0.42, "HISS": -0.42, "TASK": -0.9, "r²SCAN": -0.7}, "against Si₀.₇₅Ge₀.₂₅": {"under the valence edge": ["HSE06", "HISS", "TASK", "r²SCAN"]}, "in_HSE06": {"both_charges_can_be_the_lowest": false, "mass_weighted_distortion_angstrom_root_u": 11.6, "note": "The two charges differ in their bonds, so the distortion and any relaxation energy include that rebonding, which may have a barrier.", "from the edges of Si₀.₇₅Ge₀.₂₅, eV": {"over_valence": -0.42, "under_conduction": 1.34}, "from the edges of amorphous HfO₂, eV": {"over_valence": 3.08, "under_conduction": 2.47}, "from the edges of amorphous SiO₂, eV": {"over_valence": 3.65, "under_conduction": 3.82}, "at the fixed atoms of charge +1": {"vertical_level_eV": 0.62, "relaxation_energy_eV": 1.04}, "eV in a cell of twice the area": -0.42}}, {"charges": "0/−1", "eV": {"HSE06": 1.45, "HISS": 1.83, "TASK": 1.48, "r²SCAN": 1.11}, "against Si₀.₇₅Ge₀.₂₅": {"over the conduction edge": ["HSE06", "HISS", "TASK", "r²SCAN"]}, "in_HSE06": {"both_charges_can_be_the_lowest": true, "mass_weighted_distortion_angstrom_root_u": 10.4, "note": "The two charges differ in their bonds, so the distortion and any relaxation energy include that rebonding, which may have a barrier.", "from the edges of Si₀.₇₅Ge₀.₂₅, eV": {"over_valence": 1.45, "under_conduction": -0.54}, "from the edges of amorphous HfO₂, eV": {"over_valence": 4.95, "under_conduction": 0.6}, "from the edges of amorphous SiO₂, eV": {"over_valence": 5.52, "under_conduction": 1.95}, "at the fixed atoms of charge −1": {"vertical_level_eV": 1.0, "relaxation_energy_eV": 0.45}, "eV in a cell of twice the area": 1.49}}], "U = E(q+1) + E(q−1) − 2E(q), in eV, by q": {"+1": {"HSE06": -0.39, "HISS": -0.42, "TASK": -0.61, "r²SCAN": -0.48}, "0": {"HSE06": 1.87, "HISS": 2.25, "TASK": 2.38, "r²SCAN": 1.8}}, "charge_states": [{"charge": "+2", "formation_energy_eV": {"HSE06": 2.58, "HISS": 2.69, "r²SCAN": 2.91}, "in_HSE06": {"net_spin_moment_mu_B": 0, "atoms": [{"atom": "Ge290", "bonds_angstrom": {"Si6": 2.636, "Ge9": 2.72, "Si24": 2.727, "Ge16": 2.736, "Ge17": 2.77}, "iao_charge": 0.4}], "new_bonds_angstrom": {"Si6–Ge290": 2.64, "Ge9–Ge290": 2.72, "Ge16–Ge290": 2.74, "Ge17–Ge290": 2.77, "Si24–Ge290": 2.73}, "largest_move_of_a_host_atom_angstrom": {"within 5 Å": 0.13, "beyond": 0.14}, "localised_orbitals": [{"eV": 0.09, "spin": "both", "filling": 0.0, "share_on_the_near_atoms": 0.6, "largest_shares": {"Ge290": 0.3, "Ge26": 0.05, "Si24": 0.05, "Ge32": 0.05}}, {"eV": 0.6, "spin": "both", "filling": 0.0, "share_on_the_near_atoms": 0.51, "largest_shares": {"Ge290": 0.19, "Si6": 0.06, "Si24": 0.05, "Ge17": 0.04}}, {"eV": 0.75, "spin": "both", "filling": 0.0, "share_on_the_near_atoms": 0.53, "largest_shares": {"Ge290": 0.21, "Si6": 0.08, "Si5": 0.07, "Si3": 0.05}}], "included_correction_for_periodic_images_eV": -0.24, "near_atoms_angstrom": {"Ge290": [0.59, 0.5, 0.84], "H116": [-0.73, -0.85, -1.02], "Si6": [-1.25, -1.3, 0.29], "Ge16": [-2.05, 0.63, 1.55], "Ge9": [0.67, -2.11, 1.59], "O113": [2.46, 1.53, -1.34], "O213": [-1.72, 0.49, -2.89], "O276": [0.16, -1.5, -3.08], "Si24": [-0.46, 2.1, 2.79], "Si3": [2.68, 2.37, 0.02], "O180": [0.5, 2.6, -2.43], "Ge17": [2.21, -0.54, 2.83], "O111": [1.4, -3.14, -1.31], "Si1": [2.22, -3.03, 0.1], "Si11": [0.9, 3.44, 1.28], "Si7": [-3.09, 2.25, 0.16], "Si131": [-1.36, -0.97, -3.48]}}, "change of HSE06's formation energy in a cell of twice the area, eV": -0.06, "higher_forms_without_the_electronic_search": {"r²SCAN": [{"eV_higher": 0.32, "net_spin_moment_mu_B": 0, "new_bonds_angstrom": {"O113–Ge290": 2.14, "O180–Ge290": 2.0}}, {"eV_higher": 0.85, "net_spin_moment_mu_B": 0, "new_bonds_angstrom": {"Si3–Ge290": 2.71, "Si5–H116": 1.58, "Si6–Si24": 2.4, "Si6–Ge290": 2.33, "Si7–Si24": 2.33, "Si11–Ge16": 2.5, "Ge16–Si27": 2.39, "Ge16–Ge32": 2.44, "Si21–Si24": 2.33}, "broken_bonds_angstrom": {"Si5–Si6": 3.31, "Si6–Ge16": 4.15, "Si7–Ge16": 3.64, "Si11–Si24": 4.04, "Ge16–Si21": 3.95, "Si24–Si27": 3.91, "Si24–Ge32": 3.98}}]}}, {"charge": "+1", "formation_energy_eV": {"HSE06": 2.55, "HISS": 2.68, "r²SCAN": 2.69}, "in_HSE06": {"net_spin_moment_mu_B": 1, "atoms": [{"atom": "Ge290", "bonds_angstrom": {"Si11": 2.639, "Ge16": 2.646, "Si24": 2.65}, "bond_angles_degrees": [55.8, 56.4, 101.8], "iao_charge": 0.16}], "new_bonds_angstrom": {"Si11–Ge290": 2.64, "Ge16–Ge290": 2.65, "Si24–Ge290": 2.65}, "largest_move_of_a_host_atom_angstrom": {"within 5 Å": 0.19, "beyond": 0.16}, "hirshfeld_spins": {"Ge290": 0.46}, "hyperfine_couplings_MHz": [{"atom": "Ge17", "isotope": "Ge-73", "isotropic": -46.5, "principal_values": [-47.2, -46.8, -45.4]}, {"atom": "Ge290", "isotope": "Ge-73", "isotropic": 16.5, "principal_values": [-40.4, 44.8, 45.0]}, {"atom": "Si24", "isotope": "Si-29", "isotropic": 12.5, "principal_values": [9.4, 13.9, 14.3]}, {"atom": "Si11", "isotope": "Si-29", "isotropic": 10.0, "principal_values": [6.2, 11.6, 12.3]}], "localised_orbitals": [{"eV": -0.44, "spin": "up", "filling": 1.0, "share_on_the_near_atoms": 0.67, "largest_shares": {"Ge290": 0.36}}, {"eV": 0.62, "spin": "down", "filling": 0.0, "share_on_the_near_atoms": 0.62, "largest_shares": {"Ge290": 0.29}}], "included_correction_for_periodic_images_eV": -0.05, "near_atoms_angstrom": {"Ge290": [0.28, 1.0, 0.44], "H116": [-0.81, -0.89, -1.03], "Si6": [-1.27, -1.3, 0.31], "Ge9": [0.63, -2.01, 1.57], "Ge16": [-2.11, 0.63, 1.52], "O113": [2.49, 1.55, -1.35], "O213": [-1.73, 0.5, -2.9], "O276": [0.16, -1.5, -3.11], "Si24": [-0.45, 2.02, 2.78], "Ge17": [2.16, -0.55, 2.78], "Si3": [2.72, 2.37, 0.04], "O180": [0.53, 2.62, -2.46], "O111": [1.39, -3.14, -1.33], "Si1": [2.17, -3.01, 0.12], "Si11": [0.86, 3.45, 1.25], "Si131": [-1.37, -0.97, -3.48], "Si7": [-3.14, 2.28, 0.17]}}, "change of HSE06's formation energy in a cell of twice the area, eV": -0.03, "higher_forms_without_the_electronic_search": {"r²SCAN": [{"eV_higher": 0.44, "net_spin_moment_mu_B": 1, "new_bonds_angstrom": {"O113–Ge290": 2.18, "O180–Ge290": 2.12}}]}}, {"charge": "0", "formation_energy_eV": {"HSE06": 2.13, "HISS": 2.26, "r²SCAN": 2.0}, "in_HSE06": {"net_spin_moment_mu_B": 0, "atoms": [{"atom": "Ge290", "bonds_angstrom": {"Si6": 2.296, "Ge9": 2.491, "Ge16": 2.646}, "bond_angles_degrees": [61.8, 84.7, 92.6], "iao_charge": -0.06}, {"atom": "Si6", "bonds_angstrom": {"H116": 1.49, "Ge290": 2.296, "Si5": 2.315, "Ge16": 2.555}, "bond_angles_degrees": [65.8, 86.6, 95.7, 118.8, 120.2, 144.0], "iao_charge": 0.16, "iao_charge_in_the_clean_stack": 0.11}, {"atom": "Ge9", "bonds_angstrom": {"Si1": 2.323, "Si22": 2.378, "Ge17": 2.404, "Ge290": 2.491}, "bond_angles_degrees": [97.4, 100.0, 100.5, 110.5, 110.6, 132.9], "iao_charge": -0.17, "iao_charge_in_the_clean_stack": -0.17}], "new_bonds_angstrom": {"Si6–Ge290": 2.3, "Ge9–Ge290": 2.49, "Ge16–Ge290": 2.65}, "broken_bonds_angstrom": {"Si6–Ge9": 3.23}, "largest_move_of_a_host_atom_angstrom": {"within 5 Å": 2.51, "beyond": 0.27}, "included_correction_for_periodic_images_eV": 0.0, "near_atoms_angstrom": {"Ge290": [0.0, 0.0, 0.0], "Si6": [-1.96, -1.18, -0.19], "Ge9": [0.69, -1.85, 1.52], "Ge16": [-2.03, 0.68, 1.56], "O113": [2.49, 1.52, -1.34], "H116": [-3.16, -0.54, -0.79], "O276": [0.15, -1.5, -3.08], "O213": [-1.81, 0.46, -2.9], "Si24": [-0.46, 2.03, 2.78], "Si3": [2.62, 2.29, 0.09], "O180": [0.52, 2.59, -2.49], "Ge17": [2.24, -0.58, 2.85], "Si11": [0.85, 3.35, 1.29], "O111": [1.41, -3.16, -1.31], "Si1": [2.18, -2.99, 0.15], "Si131": [-1.38, -1.0, -3.44], "Si7": [-3.12, 2.29, 0.2], "Si5": [-2.99, -3.2, 0.29], "Si22": [-0.53, -3.37, 2.88]}}, "change of HSE06's formation energy in a cell of twice the area, eV": -0.03, "higher_forms_without_the_electronic_search": {"HSE06": [{"eV_higher": 0.29, "net_spin_moment_mu_B": 0, "new_bonds_angstrom": {"Si6–Ge290": 2.34, "Ge9–Ge290": 2.75, "H116–Ge290": 1.58}, "broken_bonds_angstrom": {"Si6–H116": 3.15}}], "r²SCAN": [{"eV_higher": 0.07, "net_spin_moment_mu_B": 0, "new_bonds_angstrom": {"Si6–Ge290": 2.29, "Ge9–Ge290": 2.68, "Ge16–Ge290": 2.48}, "broken_bonds_angstrom": {"Si6–Ge16": 3.25}}, {"eV_higher": 0.3, "net_spin_moment_mu_B": 0, "new_bonds_angstrom": {"Si6–Ge290": 2.34, "Ge9–Ge290": 2.74, "H116–Ge290": 1.59}, "broken_bonds_angstrom": {"Si6–H116": 3.16}}, {"eV_higher": 0.53, "net_spin_moment_mu_B": 0, "new_bonds_angstrom": {"Si3–Ge290": 2.34, "Si11–Ge290": 2.44}, "broken_bonds_angstrom": {"Si3–Si11": 3.11}}, {"eV_higher": 0.7, "net_spin_moment_mu_B": 0, "new_bonds_angstrom": {"Si11–Ge290": 2.48, "Si12–Ge290": 2.46, "O113–Ge290": 2.12}, "broken_bonds_angstrom": {"Si3–Si11": 4.06, "Si3–Si12": 2.64}}, {"eV_higher": 0.93, "net_spin_moment_mu_B": 0, "new_bonds_angstrom": {"Si11–Ge290": 2.5, "Ge16–Ge290": 2.6, "Si24–Ge290": 2.51}}, {"eV_higher": 0.99, "net_spin_moment_mu_B": 0, "new_bonds_angstrom": {"Si2–Ge290": 2.45, "Si12–Ge290": 2.37, "Si13–Ge290": 2.37, "O109–Ge290": 1.87, "Hf126–O267": 2.64}, "broken_bonds_angstrom": {"Si2–Si12": 3.4, "Si2–Si13": 4.48, "Si2–O109": 3.39}}, {"eV_higher": 1.17, "net_spin_moment_mu_B": 0, "new_bonds_angstrom": {"Ge9–Ge290": 2.57, "Si12–Ge290": 2.59, "Ge17–Ge290": 2.6}}]}}, {"charge": "−1", "formation_energy_eV": {"HSE06": 3.57, "HISS": 4.1, "r²SCAN": 3.1}, "in_HSE06": {"net_spin_moment_mu_B": 1, "atoms": [{"atom": "Ge290", "bonds_angstrom": {"H116": 1.672, "Si6": 2.376, "Ge9": 2.711}, "bond_angles_degrees": [58.0, 92.2, 105.1], "iao_charge": 0.04}, {"atom": "Si6", "bonds_angstrom": {"Si5": 2.346, "Ge16": 2.373, "Ge290": 2.376, "Ge9": 2.482}, "bond_angles_degrees": [67.8, 89.9, 99.0, 105.7, 111.1, 159.0], "iao_charge": -0.1, "iao_charge_in_the_clean_stack": 0.11}, {"atom": "H116", "bonds_angstrom": {"Ge290": 1.672, "Si243": 1.768}, "bond_angles_degrees": [151.5], "iao_charge": -0.17, "iao_charge_in_the_clean_stack": -0.08}], "new_bonds_angstrom": {"Si6–Ge290": 2.38, "Ge9–Ge290": 2.71, "H116–Si243": 1.77, "H116–Ge290": 1.67}, "broken_bonds_angstrom": {"Si6–H116": 3.24}, "largest_move_of_a_host_atom_angstrom": {"within 5 Å": 2.15, "beyond": 0.12}, "hirshfeld_spins": {"Ge290": 0.25, "Si6": 0.12, "Si22": 0.05, "Si5": 0.04}, "hyperfine_couplings_MHz": [{"atom": "Si22", "isotope": "Si-29", "isotropic": -190.4, "principal_values": [-197.1, -188.3, -185.7]}, {"atom": "Ge17", "isotope": "Ge-73", "isotropic": -53.2, "principal_values": [-54.2, -52.9, -52.4]}, {"atom": "Si6", "isotope": "Si-29", "isotropic": -4.8, "principal_values": [-34.8, 9.5, 10.8]}, {"atom": "Ge290", "isotope": "Ge-73", "isotropic": 0.5, "principal_values": [-30.9, 15.8, 16.7]}], "localised_orbitals": [{"eV": 1.06, "spin": "up", "filling": 1.0, "share_on_the_near_atoms": 0.5, "largest_shares": {"Ge290": 0.2, "Si6": 0.12, "Si22": 0.06, "Ge9": 0.04}}], "included_correction_for_periodic_images_eV": -0.03, "near_atoms_angstrom": {"Ge290": [0.61, -0.02, -0.44], "Si6": [-1.34, -1.25, 0.16], "H116": [1.41, -0.99, -1.55], "Ge9": [0.66, -1.96, 1.45], "Ge16": [-2.04, 0.55, 1.53], "O113": [2.59, 1.6, -1.4], "Si24": [-0.48, 1.95, 2.72], "O213": [-1.79, 0.5, -2.97], "Si3": [2.64, 2.3, 0.07], "Ge17": [2.17, -0.62, 2.8], "O276": [0.0, -1.6, -3.24], "O180": [0.52, 2.63, -2.47], "Si11": [0.85, 3.32, 1.29], "Si1": [2.2, -3.09, 0.09], "Si7": [-3.1, 2.19, 0.22], "Si243": [1.45, -2.34, -2.68], "O111": [1.48, -3.35, -1.37], "Si131": [-1.47, -0.99, -3.51], "Si5": [-2.85, -3.04, 0.28]}}, "change of HSE06's formation energy in a cell of twice the area, eV": 0.01, "higher_forms_without_the_electronic_search": {"r²SCAN": [{"eV_higher": 0.24, "net_spin_moment_mu_B": 1, "new_bonds_angstrom": {"Si3–Ge290": 2.3, "Si11–Ge290": 2.38}, "broken_bonds_angstrom": {"Si3–Si11": 3.09}}, {"eV_higher": 0.8, "net_spin_moment_mu_B": 1, "new_bonds_angstrom": {"Ge9–Ge290": 2.8, "H116–Ge290": 1.9, "Si243–Ge290": 2.57}}, {"eV_higher": 0.99, "net_spin_moment_mu_B": 1, "new_bonds_angstrom": {"Ge9–Ge290": 2.79, "Si12–Ge290": 2.67}}]}}], "charges_tried_and_not_held": {"HSE06": {"−2": "an electron lay in the stack's own empty states, wholly or in part"}, "r²SCAN": {"−2": "an electron lay in the stack's own empty states, wholly or in part"}}, "agreement_of_the_functionals": {"formation_energies_of_one_sign": "4 of 4"}, "run_times": ["r²SCAN relaxation in our DFT code (289 atoms): 197 s on 16 vCPUs (AMD EPYC).", "search of the defect's forms with the learned potential PET-MAD, 2 runs (290 atoms): 501 to 1,028 s each on 16 vCPUs (AMD EPYC).", "r²SCAN single point with a search for lower states in our DFT code (289 atoms): 242 s on 32 vCPUs (AMD EPYC).", "r²SCAN rough single points on the proposed forms in our DFT code, 8 runs (290 atoms): 321 to 517 s each on 16 vCPUs (AMD EPYC 9755, Intel Xeon, Intel Xeon 6975P-C, Intel Xeon Platinum 8488C).", "r²SCAN relaxation in our DFT code, 56 runs (289 to 290 atoms): 15 to 59 s each on one H100.", "relaxations with a learned potential, and not DFT, 8 runs (290 atoms): 11 to 22 s each on one shared H100.", "r²SCAN single point with a search for lower states in our DFT code, 6 runs (290 atoms): 20 to 56 s each on one H100.", "HSE06 relaxation in our DFT code (289 atoms): 642 s on 32 vCPUs (AMD EPYC).", "HSE06 single point with a search for lower states in our DFT code (289 atoms): 87 s on one H200.", "HSE06 relaxation in our DFT code, 13 runs (290 to 579 atoms): 28 to 202 s each on one H100.", "HSE06 single point with a search for lower states in our DFT code, 8 runs (290 atoms): 71 to 153 s each on one H100.", "HISS single point with a search for lower states in our DFT code, 5 runs (289 to 290 atoms): 90 to 124 s each on one H100.", "TASK single point with a search for lower states in our DFT code, 4 runs (290 atoms): 21 to 42 s each on one H100.", "TASK single point with a search for lower states in our DFT code (289 atoms): 222 s on 32 vCPUs (AMD EPYC)."]}